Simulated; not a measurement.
{"formula": "BaCu2Ga", "space_group": "R-3m", "property": "Bader charges", "method": {"name": "r²SCAN, with Bader's analysis of the density", "program": "our DFT code", "known_error": "In our tests on over 100 crystals, our DFT code's and VASP's mean charges of an element differed by 0.01 e in the median, and by about 0.3 e at most, in perchlorates, where our DFT code's match a calculation with all the electrons."}, "notes": ["A Bader charge is not an oxidation state: in a salt it's usually smaller, and in an alloy it also counts how the atoms share the space.", "Our own script averages the atoms' charges, and gives any maximum of the density on a bond between two like atoms of a non-metal or metalloid to those atoms.", "Electrons between the atoms, as in an electride, count as an atom's unless the density has a maximum there."], "values": {"mean_charges_e": {"Ba": 1.16, "Cu": -0.42, "Ga": -0.31}, "mean_basin_volumes_Å3": {"Ba": 30.5, "Cu": 18.5, "Ga": 22.3}}, "structure": {"cell": {"a": 4.276, "c": 17.022}, "sites": [["Ba", "3a", 0, 0, 0], ["Cu", "6c", 0, 0, 0.1852], ["Ga", "3b", 0, 0, 0.5]], "relaxed_in": "r²SCAN", "starting_structure": "a calculated one from the Materials Project"}, "ground_state": {"method": "r²SCAN", "program": "our DFT code", "energy_above_hull_meV_per_atom": 5, "magnetic_order": "none"}, "run_times": {"this_property": ["Our DFT code, r²SCAN single point with Bader charges (4 atoms, 2,560 k-points): 20 s on 4 vCPUs (AMD EPYC)."]}}